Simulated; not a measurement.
{"formula": "Sb2TeBr", "space_group": "R-3m", "property": "effective masses", "method": {"name": "r²SCAN+rVV10 without spin–orbit coupling or phonons, as the bare bands' conductivity masses, averaged over each edge's carriers at 300 K", "program": "The DFT code and BoltzTraP2 26.3.1", "known_error": "In our tests on two lead chalcogenides, of whose gaps spin–orbit coupling takes much, masses without it were about four times the measured ones or more."}, "notes": ["A carrier's mass is the harmonic mean over directions.", "The distance to the next band is the least at one k-point, among the states within 0.1 eV of the edge.", "A density-of-states mass gives the effective density of states at 300 K, and can lie under the conductivity mass where a band isn't parabolic.", "Coordinates of k are in the reciprocal axes of the conventional cell.", "The remaining notes are on the crystal's structure and ground state.", "Without spin–orbit coupling, a narrow gap in r²SCAN+rVV10 of a compound of Sb, Te, Hg or Tl can be too wide as well as too narrow.", "With spin–orbit coupling a gap in r²SCAN+rVV10 is usually too narrow, so it needn't be nearer the real one than the gap without."], "caution": "Some of these results are doubtful; see the notes after them.", "structure": {"cell": {"a": 4.182, "c": 53.519}, "sites": [["Sb", "6c", 0, 0, 0.0621], ["Sb", "6c", 0, 0, 0.1814], ["Te", "6c", 0, 0, 0.3033], ["Br", "6c", 0, 0, 0.4294]], "relaxed_in": "r²SCAN+rVV10", "starting_structure": "a calculated one, made by putting other elements into a structure from the Materials Project or the Crystallography Open Database and relaxing it with the learned potential PET-OMat"}, "values": {"electron_mass_mₑ": 0.15, "electron_masses_by_direction_mₑ": {"in the ab plane": 0.16, "along c": 0.15}, "electron_density_of_states_mass_mₑ": 0.13, "effective_density_of_conduction_states_at_300_K_per_cm3": 1.2e+18, "conduction_bottom_at": "zone-boundary point k = (0, 0, 1.5)", "distance_to_the_next_conduction_band_eV": 0.43, "hole_mass_mₑ": 0.55, "hole_masses_by_direction_mₑ": {"in the ab plane": 0.6, "along c": 0.47}, "hole_density_of_states_mass_mₑ": 1.0, "effective_density_of_valence_states_at_300_K_per_cm3": 2.5e+19, "valence_top_at": "zone-boundary point k = (0, 0, 1.5)", "distance_to_the_next_valence_band_eV": 0.36}, "ground_state": {"method": "r²SCAN+rVV10", "program": "dft", "energy_above_hull_meV_per_atom": 29, "magnetic_order": "none"}, "notes_on_the_results": {"notes": ["Spin–orbit coupling, which is left out, takes much of HSE06's gap, so the real masses may be far from these, and even several times lighter.", "With spin–orbit coupling HSE06 leaves little or no gap, so the real crystal may be a semimetal without these band edges.", "The remaining notes are on the crystal's structure and ground state.", "Spin–orbit coupling takes the ground state's density of states at the Fermi level from 0.00 to 0.03 per eV per atom."]}, "run_times": {"this_property": ["r²SCAN+rVV10 single point with band energies (8 atoms, 100 k-points, bands at 28 k-points): 12 s on 4 vCPUs (Intel Xeon).", "r²SCAN+rVV10 single point with band energies, 5 runs (8 atoms, 100 k-points): from 7 s (bands at 165 k-points) to 15 s (bands at 320 k-points) on 16 vCPUs, summing to 56 s.", "BoltzTraP2, band interpolation and Boltzmann transport (8 atoms, 5 bands, 512 irreducible k-points): 18 s on 4 vCPUs (AMD EPYC).", "Together these used 17 vCPU-minutes."]}}